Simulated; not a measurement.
{"formula": "NiSi", "space_group": "Pnma", "property": "dilute substitutional solute", "of": {"solute": "Bi"}, "method": {"name": "r²SCAN supercell, relaxed in a fixed cell and corrected for its strain", "program": "dft", "known_error": "In pure non-magnetic metals, plain r²SCAN missed 22 measured heats of solution by 0.13 eV on average and up to 0.5, 32 changes of volume by 0.6 Å³ and up to 3.8, with transition metals' the worst, and 18 bindings with a vacancy by 0.07 eV and up to 0.2, and all three heats at saturation were 0.3 to 0.7 eV too high; no compound was checked."}, "notes": ["One atom of Bi took the place of one of Si or Ni in a supercell of 64 atoms that repeats every 10.1 Å, and the atoms were relaxed in the fixed cell. Each of two unlike sites was calculated.", "No site between the atoms was calculated. Each relaxation kept its starting symmetry, so a lower form with less would have been missed. Zero-point motion and the entropy of vibrations are left out."], "caution": "Some of these results are doubtful; see the notes after them.", "values": {"replaces": "Si", "heat_of_solution_from_its_element_eV": 2.61, "chemical_potential_of_the_replaced_atom_for_that_heat_from_its_element_eV": -0.31, "heat_of_solution_at_saturation_eV": 2.61, "change_of_volume_Å3_per_solute_atom": 14.0}, "structure": {"cell": {"a": 5.104, "b": 3.354, "c": 5.558}, "sites": [["Ni", "4c", 0.0078, 0.25, 0.1888], ["Si", "4c", 0.1787, 0.25, 0.5841]], "relaxed_in": "r²SCAN", "starting_structure": "a measured one from the Crystallography Open Database"}, "ground_state": {"method": "r²SCAN", "program": "dft", "energy_above_hull_meV_per_atom": 0, "magnetic_order": "none"}, "notes_on_the_results": {"notes": ["Its heat of solution on Si is 2.61 eV, counted from rhombohedral Bi (space group R-3m). That is for the growth of the host that favours the solute most, with a chemical potential, counted from the element at 0 K, of −0.31 eV for Si, in equilibrium with solid Ni₂Si from the Materials Project. It would be 5.54 eV on Ni, in the growth that favours each. None of the compounds of Bi that were calculated would form first in that growth, so the heat at saturation is the same. The higher that is, the less dissolves.", "Relaxing moves the nearest atoms: 6 Ni by 0.18 Å outwards on average; 2 Si by 0.12 Å outwards on average. By the cell's stress and the host's bulk modulus, each atom of Bi would swell the crystal by 14.0 Å³, or 118% of a mean atom's volume. For the fixed cell's strain, 0.10 eV has been taken off its energy there. For so large a misfit, larger cells changed the heats by up to 0.2 eV in our tests. No moment was put on the solute.", "The remaining notes are on the crystal's structure and ground state.", "Learned potentials relaxed some other structures of this formula and put them higher, and DFT didn't calculate them, so one may still be lower."]}, "run_times": {"this_property": ["Choice of a supercell: 2 s on 16 vCPUs (Intel Xeon).", "r²SCAN single point, 6 runs: from 8 s (8 atoms, 1,536 k-points) to 3.9 min (64 atoms, 192 k-points) on 16 vCPUs (AMD EPYC), summing to 10 min.", "r²SCAN single point (8 atoms, 1,536 k-points): 13 s on 4 vCPUs (AMD EPYC).", "r²SCAN relaxation in a fixed cell, 4 runs (64 atoms, 3×3×3 k-mesh): from 58 s (4 steps) to 66 s (6 steps) on 16 vCPUs (AMD EPYC), summing to 4.2 min.", "Together these used 3.9 vCPU-hours.", "Its runs, timed or not, include those on the perfect crystal, but not any shared ones behind its elements' energies and its competing phases."]}}